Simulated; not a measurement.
{"formula": "PbSe", "space_group": "Fm-3m", "property": "the optical frequencies, with the atoms that move in each", "method": {"name": "lattice dynamics at Γ, starting from the crystal as relaxed in optB88-vdW", "program": "VASP 6.6.1", "run_in": "optB88-vdW", "as_run": ["VASP calculated the vibrations at Γ from displacements in optB88-vdW, for the relaxed crystal."], "in_general": "The harmonic frequencies at the zone centre of the primitive cell are calculated in the ground state's own method and magnetic order, for a metal or an insulator. They leave out the longitudinal shift, anharmonicity and the rest of the zone, so they can't show that a crystal is stable. Against 15 or more crystals' measurements, r²SCAN's and HSE06's highest frequency was typically 2 or 3% off, more if soft. Our DFT code gives the force constants, or VASP the forces on displaced atoms, from which our own scripts take them. The scripts impose the crystal's symmetry and the acoustic sum rule, and find the modes."}, "notes": ["VASP calculated the vibrations at Γ from displacements in optB88-vdW, for the relaxed crystal."], "structure": {"cell": {"a": 6.202}, "sites": [["Pb", "4a", 0, 0, 0], ["Se", "4b", 0.5, 0.5, 0.5]], "relaxed_in": "optB88-vdW", "starting_structure": "a measured one from the Crystallography Open Database"}, "values": {"lowest_optical_vibration_at_Γ_in_cm⁻¹": 42, "highest_vibration_at_Γ_without_the_longitudinal_shift_in_cm⁻¹": 42}, "notes_on_the_results": {"notes": ["Optical vibrations at Γ in cm⁻¹: 42 (×3). Its kinetic energy is 72% Se and 28% Pb. In a polar crystal these are the transverse frequencies.", "Each element's frequency in cm⁻¹, if one of its atoms moved in every primitive cell, all in step, with the other atoms held, as a root mean square over sites and directions: Pb 22 and Se 36. The root mean square of all the frequencies at Γ, with the three acoustic ones as zero, is 30 cm⁻¹."]}, "run_times": {"this_calculation": ["VASP, optB88-vdW forces in one displaced cell for Γ phonons, 4 runs (2 atoms): from 27 s (9×9×9 k-mesh) to 51 s (14×14×14 k-mesh) on 16 vCPUs, summing to 2.6 min."]}}